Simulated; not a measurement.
{"material": "ZrO2 with Ge on 6.25% of the cation sites, as a (001) film at 0% biaxial strain", "series": ["Fluorite oxides with 2 Ge on cation sites, in a cell of 32 formula units, as a (001) film at 0% strain: the host changes", "ZrO2 with 2 X on cation sites, in a cell of 32 formula units, as a (001) film at 0% strain: the element X changes", "ZrO2 with n Ge on cation sites, in a cell of 32 formula units, as a (001) film at 0% strain: the number n changes", "ZrO2 with 2 Ge on cation sites, in a cell of 32 formula units, as a (001) film: the strain changes"], "method": "Plane-wave PAW DFT in our DFT code, with static nuclei, in a neutral periodic cell of 32 formula units, Zr30Ge2O64. Structures were searched with the learned potential PET-MAD, which also proposed the steps, and relaxed on r²SCAN+rVV10's forces at the k-point (¼, ¼, ¼). Values in r²SCAN, PBEsol and LDA are each relaxed again in that functional, on its own lattice, and HSE06's are single points on the r²SCAN+rVV10 structures. Energies, gaps and charges are taken on four k-points that include Γ, after a search for lower electronic states, which also tries spin in the main method, and in the others if the gap is narrow. A gap is between the last filled and the first empty level there, a defect's included. The smooth cutoff is centred at 570 eV, or 510 eV in HSE06. The film is a bulk cell with no surfaces, whose plane is held at this strain from the same composition's stress-free polar phase (positive is tensile). It can stretch and shear out of that plane. The polar phase's long axis is a, its polar and spacer layers alternate along b, and its polar axis is c. Space groups are those of the pure oxides. Each phase was tested for a plateau by relaxing its atoms further, towards 0.001 eV/Å, and then its cell if they moved, and any fall of over 0.5 meV per formula unit was kept. The cations are in one fixed quasi-random arrangement. Coordinations are Hoppe's effective ones, with their weighted bond lengths. The search for the tetragonal phase leans against forms in which Hf and Zr lose their eighth bond, and of two searches for a sevenfold phase, one that keeps it whole is preferred to one that half collapses. Each rival phase is clamped to the same plane, in the lowest of the orientations that fit it best. The polar phase has the film's named orientation, and is listed again in its own lowest one, which is the fair match for its rivals. Lattices are in the first one's axes. The orientations that are tried follow the pure phase's shape and symmetry, so with dopants or vacancies an untried one can lie lower. The other methods keep the main one's orientations, which needn't be their lowest, as the functionals differ in how far they favour a denser one. A phase that wasn't found may last in an orientation that fits less well. Two cells' levels are lined up by the mean electrostatic potential at their O atoms. There is no vibrational, surface or interface energy.", "known_errors": ["The checks against measurements give mean differences, for r²SCAN+rVV10 unless another method is named. Our marks were set beforehand. A value's is in brackets, and changes between compositions or stresses have to be within 50% of their size, with 80% going the right way.", "The polar phase's lattice constants, against measured ones of HfO2 with Ce, Y or Zr and of ZrO2: 0.6% off on 16 values (mark 1%). This met our marks.", "The HSE06 gap, against a film of Hf0.5Zr0.5O2: 6% too high on 1 value (mark 10%). This met our marks.", "The tetragonal phase's energy over the monoclinic's at 0 K, against the heats of that change in hot HfO2 and ZrO2: 28% too high on 2 values (mark 30%); the change is 98% off. This missed our marks.", "Whether the dopants with which one lab found a high remanent polarisation (Y, La, Sr, Ba, Nd, Sm and Er) favour polar over monoclinic HfO2, at 6.25%, more than those with a low one (Al, Ga, In, Mg, Co and Ni): 42 of 42 pairs go the right way. This met our marks. The order within either group wasn't tested.", "Which way HfO2's phases move with more Y, Sr, Ba, Mg or Ce, against experiment: 5 of 6 go the right way. This met our marks. The wrong one is Mg's.", "Other dopants weren't checked, nor the effects of vacancies or strain.", "VASP's r²SCAN+rVV10 differs by 6% on 23 energies (of 36 meV per formula unit on average).", "In undoped crystals, on 33 energies (of 47 meV per formula unit on average), the differences from the RPA are 6% for r²SCAN+rVV10, 33% for r²SCAN, 13% for PBEsol, 35% for LDA and 50% for HSE06.", "A doped cell's stress-free phases are searched twice, the second time harder. So a lower form may remain.", "Another quasi-random arrangement of the dopants changed 84 energies between phases by 24% on average, and 28 meV per formula unit at most."], "energy_over_the_polar_phase_meV_per_formula_unit": {"monoclinic (P2₁/c)": {"r²SCAN+rVV10": -10.5, "r²SCAN": -19.2, "PBEsol": -30.6, "LDA": -23.2, "HSE06": -29.1, "methods_agree_on_the_sign": "yes"}, "antipolar orthorhombic (Pbca)": {"r²SCAN+rVV10": 20.8, "r²SCAN": 31.6, "PBEsol": 18.7, "LDA": 10.9, "HSE06": 36.5, "methods_agree_on_the_sign": "yes"}, "tetragonal (P4₂/nmc)": {"r²SCAN+rVV10": -11.5, "r²SCAN": -9.5, "PBEsol": -6.1, "LDA": -16.4, "HSE06": -8.3, "methods_agree_on_the_sign": "yes"}, "best-oriented polar": {"r²SCAN+rVV10": 0.0, "r²SCAN": 0.0, "PBEsol": 0.0, "LDA": 0.0, "HSE06": 0.0, "methods_agree_on_the_sign": "too close to tell"}}, "lowest_of_these": {"r²SCAN+rVV10": "tetragonal or monoclinic (within 2 meV)", "r²SCAN": "monoclinic", "PBEsol": "monoclinic", "LDA": "monoclinic", "HSE06": "monoclinic"}, "changes": {"from": "ZrO2 with Ge on 6.25% of the cation sites, stress-free", "the monoclinic (P2₁/c) phase's energy over that of the polar phase in the film's named orientation, in meV per formula unit": {"r²SCAN+rVV10": 17.7, "r²SCAN": 23.2, "PBEsol": 15.3, "LDA": 11.5, "HSE06": 26.7, "methods_agree_on_the_sign": "yes"}, "the antipolar orthorhombic (Pbca) phase's energy over that of the polar phase in the film's named orientation, in meV per formula unit": {"r²SCAN+rVV10": 7.3, "r²SCAN": 9.7, "PBEsol": 6.0, "LDA": 4.4, "HSE06": 9.3, "methods_agree_on_the_sign": "yes"}, "the tetragonal (P4₂/nmc) phase's energy over that of the polar phase in the film's named orientation, in meV per formula unit": {"r²SCAN+rVV10": 8.4, "r²SCAN": 5.4, "PBEsol": 9.4, "LDA": 16.8, "HSE06": 5.2, "methods_agree_on_the_sign": "yes"}, "the polar phase's gap, in eV": {"r²SCAN+rVV10": -0.01, "r²SCAN": -0.01, "PBEsol": 0.01, "LDA": 0.01, "HSE06": 0.0, "methods_agree_on_the_sign": "too close to tell"}, "the polar phase's last filled and first empty levels, in eV": {"HSE06": [0.0, 0.0]}}, "phases": {"polar orthorhombic (Pca2₁)": {"search": "PET-MAD relaxed 17 starts, of which 17 kept this phase, and r²SCAN+rVV10 refined 2.", "r²SCAN+rVV10": {"a_b_c_A": [5.296, 5.042, 5.069], "angles_deg": [90.7, 89.9, 90.0], "volume_per_cation_site_A3": 33.84, "by_element": {"Ge": {"coordination": 5.5, "bond_A": 1.917, "bader_charge_e": 2.52}, "Zr": {"coordination": 6.5, "bond_A": 2.135, "bader_charge_e": 2.69}, "O": {"coordination": 3.2, "bond_A": 2.115, "bader_charge_e": -1.34}}, "mean_anion_shifts_from_fluorite_A": {"tetragonal_along_a": 0.386, "polar_along_c": 0.233, "antipolar_along_c": 0.26}, "mean_stress_in_the_plane_GPa": 0.0, "rms_shift_from_the_pure_phase_A": 0.15}, "r²SCAN": {"a_b_c_A": [5.318, 5.053, 5.082], "angles_deg": [90.7, 89.8, 90.0]}, "PBEsol": {"a_b_c_A": [5.279, 5.033, 5.058], "angles_deg": [90.8, 89.9, 90.0]}, "LDA": {"a_b_c_A": [5.228, 4.998, 5.019], "angles_deg": [90.8, 89.9, 90.0]}, "gap_eV": {"r²SCAN+rVV10": 4.3, "r²SCAN": 4.33, "PBEsol": 3.67, "LDA": 3.68, "HSE06": 5.44}}, "monoclinic (P2₁/c)": {"search": "PET-MAD relaxed 22 starts, of which 22 kept this phase, and r²SCAN+rVV10 refined 4.", "r²SCAN+rVV10": {"a_b_c_A": [5.296, 5.042, 5.269], "angles_deg": [98.2, 90.0, 90.0], "volume_per_cation_site_A3": 34.81, "by_element": {"Ge": {"coordination": 5.6, "bond_A": 1.93, "bader_charge_e": 2.5}, "Zr": {"coordination": 6.6, "bond_A": 2.14, "bader_charge_e": 2.68}, "O": {"coordination": 3.3, "bond_A": 2.123, "bader_charge_e": -1.33}}, "mean_stress_in_the_plane_GPa": 2.0}, "r²SCAN": {"a_b_c_A": [5.318, 5.053, 5.304], "angles_deg": [98.5, 90.0, 90.0]}, "PBEsol": {"a_b_c_A": [5.279, 5.033, 5.274], "angles_deg": [98.6, 90.0, 90.0]}, "LDA": {"a_b_c_A": [5.228, 4.998, 5.225], "angles_deg": [98.5, 90.0, 90.0]}, "gap_eV": {"r²SCAN+rVV10": 3.86, "r²SCAN": 3.9, "PBEsol": 3.29, "LDA": 3.3, "HSE06": 4.96}, "last_filled_and_first_empty_levels'_shifts_from_the_polar_phase_eV": {"HSE06": [0.08, -0.4]}}, "antipolar orthorhombic (Pbca)": {"search": "PET-MAD relaxed 18 starts, of which 18 kept this phase, and r²SCAN+rVV10 refined 3.", "r²SCAN+rVV10": {"a_b_c_A": [5.296, 5.042, 5.005], "volume_per_cation_site_A3": 33.41, "by_element": {"Ge": {"coordination": 5.8, "bond_A": 1.95, "bader_charge_e": 2.49}, "Zr": {"coordination": 6.8, "bond_A": 2.149, "bader_charge_e": 2.69}, "O": {"coordination": 3.3, "bond_A": 2.131, "bader_charge_e": -1.34}}, "mean_stress_in_the_plane_GPa": 1.8}, "r²SCAN": {"a_b_c_A": [5.318, 5.053, 5.015]}, "PBEsol": {"a_b_c_A": [5.279, 5.033, 4.999]}, "LDA": {"a_b_c_A": [5.228, 4.998, 4.965]}, "gap_eV": {"r²SCAN+rVV10": 3.8, "r²SCAN": 3.79, "PBEsol": 3.22, "LDA": 3.27, "HSE06": 4.93}, "last_filled_and_first_empty_levels'_shifts_from_the_polar_phase_eV": {"HSE06": [0.13, -0.38]}}, "tetragonal (P4₂/nmc)": {"search": "PET-MAD relaxed 17 starts, of which 17 kept this phase, and r²SCAN+rVV10 refined 1.", "r²SCAN+rVV10": {"a_b_c_A": [5.296, 5.042, 5.068], "angles_deg": [89.9, 88.4, 90.0], "volume_per_cation_site_A3": 33.82, "by_element": {"Ge": {"coordination": 4.0, "bond_A": 1.792, "bader_charge_e": 2.5}, "Zr": {"coordination": 6.3, "bond_A": 2.135, "bader_charge_e": 2.69}, "O": {"coordination": 2.9, "bond_A": 2.099, "bader_charge_e": -1.34}}, "mean_stress_in_the_plane_GPa": 0.9, "rms_shift_from_the_pure_phase_A": 0.18, "share_of_Hf_and_Zr_with_eight_bonds_of_those_that_vacancies_allow": 0.8}, "r²SCAN": {"a_b_c_A": [5.318, 5.053, 5.085], "angles_deg": [89.9, 87.2, 90.0]}, "PBEsol": {"a_b_c_A": [5.279, 5.033, 5.057], "angles_deg": [90.0, 88.2, 90.0]}, "LDA": {"a_b_c_A": [5.228, 4.998, 5.014], "angles_deg": [90.1, 89.0, 90.0]}, "gap_eV": {"r²SCAN+rVV10": 4.78, "r²SCAN": 4.82, "PBEsol": 4.23, "LDA": 4.22, "HSE06": 5.91}, "last_filled_and_first_empty_levels'_shifts_from_the_polar_phase_eV": {"HSE06": [-0.14, 0.34]}}, "best-oriented polar": {"search": "PET-MAD relaxed 18 starts, of which 18 kept this phase, and r²SCAN+rVV10 refined 3.", "r²SCAN+rVV10": {"a_b_c_A": [5.296, 5.042, 5.069], "angles_deg": [90.7, 89.9, 90.0], "volume_per_cation_site_A3": 33.84, "by_element": {"Ge": {"coordination": 5.6, "bond_A": 1.917, "bader_charge_e": 2.52}, "Zr": {"coordination": 6.5, "bond_A": 2.135, "bader_charge_e": 2.69}, "O": {"coordination": 3.2, "bond_A": 2.115, "bader_charge_e": -1.34}}, "mean_stress_in_the_plane_GPa": 0.0}, "r²SCAN": {"a_b_c_A": [5.318, 5.053, 5.082], "angles_deg": [90.7, 89.8, 90.0]}, "PBEsol": {"a_b_c_A": [5.279, 5.033, 5.058], "angles_deg": [90.8, 89.9, 90.0]}, "LDA": {"a_b_c_A": [5.228, 4.998, 5.019], "angles_deg": [90.8, 89.9, 90.0]}, "gap_eV": {"r²SCAN+rVV10": 4.3, "r²SCAN": 4.33, "PBEsol": 3.67, "LDA": 3.68, "HSE06": 5.44}, "last_filled_and_first_empty_levels'_shifts_from_the_polar_phase_eV": {"HSE06": [0.0, 0.0]}}, "non-polar orthorhombic (Pbcn)": {"not_found": "It wasn't found without stress, so it wasn't tried as a film."}}, "r²SCAN+rVV10_structure_of_the_polar_phase": {"cell_A": [[10.592, 0.0, 0.0], [0.0, 10.084, 0.0], [0.019, -0.132, 10.137]], "fractional_positions": {"Ge": "0.0309 0.9944 0.0086; 0.2194 0.4965 0.2656", "Zr": "0.0161 0.0086 0.4991; 0.9883 0.2338 0.2412; 0.9808 0.2386 0.7531; 0.0211 0.5080 0.0031; 0.0074 0.5027 0.5030; 0.9889 0.7441 0.2557; 0.9857 0.7475 0.7523; 0.2393 0.0092 0.2487; 0.2312 0.0046 0.7566; 0.2657 0.2555 0.0107; 0.2637 0.2399 0.5026; 0.2314 0.5098 0.7446; 0.2701 0.7376 0.0025; 0.2603 0.7362 0.4918; 0.5090 0.0101 0.0000; 0.5125 0.0078 0.4977; 0.4906 0.2511 0.2535; 0.4809 0.2451 0.7499; 0.5211 0.5131 0.9936; 0.5156 0.5052 0.4975; 0.4894 0.7422 0.2476; 0.4804 0.7421 0.7428; 0.7353 0.0067 0.2435; 0.7287 0.0098 0.7475; 0.7624 0.2448 0.9964; 0.7663 0.2397 0.4951; 0.7407 0.5066 0.2475; 0.7371 0.5127 0.7475; 0.7679 0.7517 0.0003; 0.7620 0.7443 0.5003", "O": "0.1423 0.1384 0.1250; 0.1154 0.1419 0.3767; 0.1363 0.1429 0.6318; 0.0848 0.1187 0.8825; 0.0775 0.4028 0.1799; 0.1837 0.4067 0.4225; 0.0673 0.4054 0.6729; 0.1791 0.4021 0.9166; 0.1624 0.6224 0.1356; 0.1081 0.6308 0.3752; 0.1320 0.6444 0.6256; 0.1141 0.6456 0.8815; 0.0701 0.9031 0.1639; 0.1752 0.8982 0.4126; 0.0675 0.9071 0.6712; 0.1793 0.9068 0.9339; 0.3910 0.1222 0.1299; 0.3637 0.1040 0.3782; 0.3842 0.1055 0.6283; 0.3489 0.1178 0.8802; 0.3185 0.3667 0.1850; 0.4326 0.3370 0.4323; 0.3174 0.3448 0.6750; 0.4315 0.3469 0.9295; 0.4103 0.6302 0.1059; 0.3488 0.5988 0.3517; 0.3819 0.6065 0.6127; 0.3637 0.6069 0.8658; 0.3251 0.8516 0.1706; 0.4280 0.8358 0.4267; 0.3121 0.8408 0.6718; 0.4257 0.8508 0.9136; 0.6415 0.1428 0.1236; 0.6141 0.1408 0.3722; 0.6333 0.1451 0.6224; 0.5985 0.1408 0.8747; 0.5744 0.4080 0.1704; 0.6799 0.4028 0.4197; 0.5670 0.4111 0.6764; 0.6855 0.4101 0.9195; 0.6516 0.6408 0.1231; 0.6110 0.6384 0.3725; 0.6343 0.6422 0.6215; 0.6143 0.6500 0.8713; 0.5700 0.9068 0.1709; 0.6791 0.9066 0.4214; 0.5653 0.9061 0.6702; 0.6799 0.9127 0.9272; 0.9022 0.0965 0.1008; 0.8664 0.1047 0.3635; 0.8846 0.1068 0.6163; 0.8388 0.1325 0.8545; 0.8256 0.3375 0.1742; 0.9320 0.3392 0.4194; 0.8203 0.3490 0.6659; 0.9327 0.3496 0.9260; 0.8997 0.6091 0.1294; 0.8602 0.6076 0.3781; 0.8851 0.6111 0.6274; 0.8654 0.6180 0.8778; 0.8211 0.8397 0.1814; 0.9303 0.8420 0.4284; 0.8167 0.8430 0.6786; 0.9346 0.8655 0.9286"}}, "notes_on_the_results": {"doubts": ["Of the Hf and Zr that could have eight bonds in the tetragonal cell, fewer keep them in r²SCAN (53%) than in r²SCAN+rVV10 (80%). So that cell has distorted there, and part of the difference between the functionals is one of structure."]}, "run_times": ["one phase's search with PET-MAD, and its r²SCAN+rVV10 relaxations in our DFT code, 5 runs (96 atoms): 198 to 346 s each on 4 vCPUs (AMD EPYC).", "one phase's search with PET-MAD, and its r²SCAN+rVV10 relaxations in our DFT code, 5 runs (96 atoms): 180 to 361 s each on 8 vCPUs (AMD EPYC).", "tighter r²SCAN+rVV10 relaxations of the phases in our DFT code, 6 runs (96 atoms): 52 to 201 s each on 8 vCPUs (AMD EPYC, Intel Xeon).", "one phase's r²SCAN+rVV10 relaxations in our DFT code as a clamped film, with starts and steps from PET-MAD, 5 runs (96 atoms): 227 to 343 s each on 8 vCPUs (AMD EPYC, Intel Xeon).", "r²SCAN+rVV10 single points in our DFT code, with a search for lower electronic states and Bader charges (96 atoms): 1,221 s on 8 vCPUs (Intel Xeon).", "the phases, bands and saddle relaxed again in r²SCAN, in our DFT code, with steps from PET-MAD (96 atoms): 3,138 s on 8 vCPUs (Intel Xeon).", "tighter r²SCAN relaxations of the phases in our DFT code (96 atoms): 402 s on 8 vCPUs (Intel Xeon).", "r²SCAN single points in our DFT code, with a search for lower electronic states (96 atoms): 540 s on 8 vCPUs (Intel Xeon).", "the phases, bands and saddle relaxed again in PBEsol, in our DFT code, with steps from PET-MAD (96 atoms): 2,484 s on 8 vCPUs (Intel Xeon).", "tighter PBEsol relaxations of the phases in our DFT code (96 atoms): 363 s on 8 vCPUs (Intel Xeon).", "PBEsol single points in our DFT code, with a search for lower electronic states (96 atoms): 230 s on 8 vCPUs (Intel Xeon).", "the phases, bands and saddle relaxed again in LDA, in our DFT code, with steps from PET-MAD (96 atoms): 1,461 s on 8 vCPUs (Intel Xeon).", "tighter LDA relaxations of the phases in our DFT code (96 atoms): 159 s on 8 vCPUs (Intel Xeon).", "LDA single points in our DFT code, with a search for lower electronic states (96 atoms): 147 s on 8 vCPUs (Intel Xeon).", "HSE06 single points in our DFT code, with a search for lower electronic states (96 atoms): 1,737 s on 16 vCPUs (AMD EPYC)."]}